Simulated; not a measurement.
{"formula": "PuRhH5", "space_group": "Immm", "property": "band gap", "method": {"name": "HSE06, without phonons or spin–orbit coupling", "program": "dft", "known_error": "In our tests HSE06 closed several narrow gaps, of up to 0.3 eV, and an optical one of 0.75 eV. A zero can also be false where the real crystal has a lower symmetry."}, "notes": ["The run keeps the crystal's symmetry, so it could miss a gap that needs orbitals or charges to order.", "The remaining notes are on the crystal's structure and ground state.", "A partly filled 5f shell has several states in r²SCAN, and a calculation can end in one that is up to 0.1 eV per atom above the lowest, with another gap and another ranking of the magnetic orders. In our tests, r²SCAN's volumes for metals with moments on plutonium ran from 6% too small to 10% too large.", "The ground state's moments on plutonium are the spins alone, without the orbital moments that spin–orbit coupling brings. The real moments on plutonium, and their order, may be quite different, and in many such metals they vanish.", "DFT can miss strong correlation in the 5f bands of plutonium, so the real states at the Fermi level may be quite different.", "r²SCAN can give a metal moments that are too large, or that the real one lacks, and can choose the wrong order."], "caution": "The crystal's structure or ground state is in some doubt; see the notes after the results.", "values": {"band_gap_eV": 0.0}, "structure": {"cell": {"a": 3.849, "b": 4.84, "c": 6.797}, "sites": [["Pu", "2a", 0, 0, 0], ["Rh", "2c", 0.5, 0.5, 0], ["H", "2d", 0.5, 0, 0.5], ["H", "8l", 0, 0.2522, 0.3346]], "relaxed_in": "r²SCAN", "starting_structure": "a calculated one from the Alexandria database"}, "ground_state": {"method": "r²SCAN", "program": "dft", "energy_above_hull_meV_per_atom": 0, "band_gap_eV": 0.0, "band_gap_with_spin_orbit_eV": 0.0, "magnetic_order": "ferromagnetic", "kind_of_order_is_decided_in_this_method": false}, "notes_on_the_results": {"notes": ["Neither spin has a gap at the Fermi level in HSE06.", "The remaining notes are on the crystal's structure and ground state.", "The magnetic order is undecided, since the lowest states are too close to rank with confidence.", "Spin–orbit coupling takes the ground state's density of states at the Fermi level from 0.31 to 0.14 per eV per atom."]}, "run_times": {"this_property": ["HSE06 single point with band energies, 2 runs (7 atoms, 7×7×7 k-mesh, bands at 14 k-points, spin-polarised): 3.0 to 4.3 min each on 16 vCPUs (Intel Xeon).", "PBEsol+U single point, 3 runs (7 atoms, 45 k-points, spin-polarised): 5 to 8 s each on 4 vCPUs (Intel Xeon), summing to 18 s.", "PBEsol+U search for the lowest filling of the orbitals (7 atoms, 45 k-points, spin-polarised, light settings): 16 s on 4 vCPUs (Intel Xeon).", "Together these used 2.0 vCPU-hours."]}}